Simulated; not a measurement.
{"title": "The residual resistivity of amorphous Ru60Si15O25", "composition, at.%": {"Ru": 60.0, "Si": 15.0, "O": 25.0}, "series": ["The residual resistivity of amorphous Ru–Si–O with Ru:Si about 4:1", "The residual resistivity of amorphous Ru–Si–O with about 25 at.% O"], "method": "The Kubo–Greenwood formula, summed by our own script on the levels and velocities of plane-wave PAW DFT in VASP 6.6.1, in r²SCAN, PBEsol and LDA, all on structures that PBEsol relaxed at 520 eV on 2×2×2 k-points. Each method has one self-consistent run on each cell, on 8 other inequivalent k-points, at 400 eV, with a Gaussian smearing of 0.1 eV and the PBE PAW datasets O, Si and Ru. The runs have no spin, and no moments were tried. A periodic cell conducts perfectly by itself, so each one's conductivity, as a mean over directions, was summed with an added scattering rate η of 0.1 to 0.5 eV (a Lorentzian's half width), and fitted to 1/(ρ + aη) + cη. The result is the cells' mean ρ, and the extrapolation is our own. The atoms are at rest, so it leaves out phonons, as well as grain boundaries, surfaces, spin–orbit coupling and localisation beyond the cell.", "structures found by": "Three glasses of 140 atoms in a cube were quenched on the learned potential PET-MAD-XS, which has no spin, with every mass set to 40 u. Each random packing was held at 4200 K for 4 ps, cooled to 1260 K at a fixed volume, in 20 ps, and then further at zero pressure. The learned potential PET-MAD relaxed its atoms, and PBEsol then relaxed those and its volume. That is a far faster quench than any real one, and a deposited film may be less dense, differently ordered, partly crystalline or of several phases.", "our tests": "We haven't tested the size of the glass's cell, or the speed of its quench.", "lab check": "This method missed its lab check on glasses. r²SCAN (or PBEsol, for one with moments) was off by a factor of 1.5 on average, where our limit for passing is 1.35, against the measured resistivities of 14 amorphous alloys of transition metals with Si, Al or N. It was too low for 12 of them, and sevenfold too low for the richest in Si. It also put two of Ti with Si in the wrong order, among three pairs that differ only in composition. All were of two elements, only one had N, and none had Cu, Ru, Rh, Ir, B, C, O or two transition metals.", "doubts": ["Some of these results are doubtful; see the notes after them."], "results": {"r²SCAN": {"the residual resistivity, in µΩ·cm": 199, "the same from each cell alone, µΩ·cm": [194, 199, 205], "the same from η of 0.2 to 0.6 eV, µΩ·cm": 195, "states at the Fermi level, per eV and atom": 0.64}, "PBEsol": {"the residual resistivity, in µΩ·cm": 192, "the same from each cell alone, µΩ·cm": [186, 192, 198], "the same from η of 0.2 to 0.6 eV, µΩ·cm": 188, "states at the Fermi level, per eV and atom": 0.69}, "LDA": {"the residual resistivity, in µΩ·cm": 190, "the same from each cell alone, µΩ·cm": [184, 191, 196], "the same from η of 0.2 to 0.6 eV, µΩ·cm": 186, "states at the Fermi level, per eV and atom": 0.69}}, "the methods' range, as % of their mean": 5, "each element's rough share of the states at the Fermi level within the atoms' spheres, in r²SCAN, %": {"Ru": 97, "Si": 0, "O": 2}, "the relaxed cells, in PBEsol": {"density, g/cm³": 8.67, "shortest and typical distance from an atom of the first element to the nearest of the second, Å": {"Si–Si": [2.71, 2.96], "Si–O": [1.59, 1.65], "Si–Ru": [2.26, 2.43], "O–O": [2.33, 2.56], "O–Ru": [1.89, 2.2], "Ru–Ru": [2.35, 2.5]}}, "the first cell": {"vectors, Å": [[12.296, 0.0, 0.0], [0.0, 12.296, 0.0], [0.0, 0.0, 12.296]], "atoms, Å": [["O", 1.66, 11.58, 11.61], ["O", 0.81, 4.99, 10.68], ["O", 0.15, 6.41, 6.81], ["O", 2.51, 7.5, 6.39], ["O", 1.98, 6.88, 2.54], ["O", 11.14, 5.71, 9.07], ["O", 11.89, 7.86, 2.57], ["O", 9.82, 7.53, 10.51], ["O", 0.46, 5.84, 4.28], ["O", 3.42, 5.01, 10.14], ["O", 0.34, 9.2, 4.59], ["O", 0.13, 5.19, 1.71], ["O", 11.98, 3.2, 9.12], ["O", 12.11, 0.87, 10.43], ["O", 8.55, 5.37, 9.35], ["O", 0.24, 8.59, 10.43], ["O", 1.9, 2.27, 10.35], ["O", 2.54, 9.25, 9.5], ["O", 10.43, 7.78, 4.76], ["O", 0.33, 10.91, 9.35], ["O", 10.4, 5.53, 5.53], ["O", 10.61, 4.24, 11.17], ["O", 11.61, 10.8, 11.92], ["O", 9.53, 7.47, 7.94], ["O", 9.33, 6.13, 0.34], ["O", 1.83, 6.59, 8.8], ["O", 2.14, 7.05, 11.43], ["O", 0.33, 2.71, 0.41], ["O", 1.35, 9.0, 0.65], ["O", 12.28, 3.88, 6.18], ["O", 9.66, 8.69, 0.61], ["O", 11.79, 7.12, 12.28], ["O", 3.19, 11.7, 9.42], ["O", 0.59, 8.74, 7.81], ["O", 10.21, 6.04, 2.89], ["Si", 0.64, 1.86, 9.28], ["Si", 0.38, 6.44, 2.72], ["Si", 12.03, 5.4, 5.66], ["Si", 9.72, 6.5, 9.24], ["Si", 2.06, 5.89, 10.24], ["Si", 8.48, 8.83, 1.85], ["Si", 10.19, 7.39, 12.08], ["Si", 9.67, 3.06, 11.81], ["Si", 3.92, 10.14, 9.73], ["Si", 9.88, 10.69, 5.73], ["Si", 11.24, 8.86, 3.7], ["Si", 5.31, 7.18, 8.02], ["Si", 11.7, 4.53, 10.03], ["Si", 9.71, 2.87, 4.35], ["Si", 0.97, 9.4, 9.24], ["Si", 8.96, 5.56, 1.84], ["Si", 0.79, 7.98, 11.83], ["Si", 0.25, 11.62, 10.83], ["Si", 9.44, 6.4, 4.37], ["Si", 9.51, 1.51, 8.56], ["Si", 1.3, 7.31, 7.44], ["Ru", 7.51, 10.48, 7.05], ["Ru", 7.93, 11.81, 4.81], ["Ru", 7.88, 4.53, 3.85], ["Ru", 1.82, 10.25, 3.58], ["Ru", 6.87, 9.73, 3.64], ["Ru", 0.96, 0.96, 4.83], ["Ru", 8.53, 1.67, 6.28], ["Ru", 1.6, 1.02, 2.18], ["Ru", 7.54, 7.98, 7.68], ["Ru", 7.02, 0.5, 8.03], ["Ru", 10.05, 0.87, 10.81], ["Ru", 6.68, 5.99, 9.68], ["Ru", 3.16, 11.2, 1.49], ["Ru", 8.24, 11.51, 11.26], ["Ru", 8.51, 8.6, 5.19], ["Ru", 6.05, 8.38, 5.67], ["Ru", 4.75, 6.26, 1.72], ["Ru", 2.35, 2.41, 0.13], ["Ru", 1.28, 3.66, 1.92], ["Ru", 3.47, 1.3, 6.0], ["Ru", 10.97, 12.01, 7.53], ["Ru", 7.64, 11.16, 1.54], ["Ru", 3.94, 3.91, 5.76], ["Ru", 2.59, 11.24, 5.91], ["Ru", 11.11, 2.32, 6.91], ["Ru", 5.22, 2.37, 7.59], ["Ru", 6.0, 0.25, 12.2], ["Ru", 5.37, 10.88, 5.52], ["Ru", 0.02, 11.0, 5.5], ["Ru", 5.33, 0.97, 9.85], ["Ru", 3.07, 8.52, 1.85], ["Ru", 9.71, 9.49, 7.64], ["Ru", 5.07, 5.14, 11.51], ["Ru", 10.63, 0.64, 5.16], ["Ru", 1.03, 0.5, 7.3], ["Ru", 4.12, 1.21, 1.57], ["Ru", 9.07, 4.15, 6.25], ["Ru", 7.22, 7.06, 2.96], ["Ru", 4.54, 12.03, 7.76], ["Ru", 5.78, 3.5, 9.76], ["Ru", 5.85, 12.21, 3.15], ["Ru", 7.28, 3.68, 11.84], ["Ru", 1.72, 2.95, 6.56], ["Ru", 5.28, 9.5, 7.75], ["Ru", 7.68, 1.68, 10.34], ["Ru", 6.55, 4.66, 1.66], ["Ru", 4.27, 6.45, 5.98], ["Ru", 7.5, 1.87, 3.83], ["Ru", 9.0, 3.15, 1.89], ["Ru", 8.92, 11.42, 8.95], ["Ru", 4.35, 10.06, 3.34], ["Ru", 10.12, 11.5, 0.82], ["Ru", 9.56, 0.69, 2.81], ["Ru", 4.92, 2.36, 3.86], ["Ru", 3.59, 9.04, 5.61], ["Ru", 6.34, 10.84, 9.72], ["Ru", 5.6, 8.73, 1.53], ["Ru", 5.41, 5.05, 4.06], ["Ru", 11.69, 2.2, 3.26], ["Ru", 7.73, 3.22, 8.17], ["Ru", 3.81, 3.76, 1.8], ["Ru", 2.44, 2.87, 3.94], ["Ru", 4.86, 2.54, 11.89], ["Ru", 4.27, 7.53, 11.94], ["Ru", 4.8, 10.31, 11.95], ["Ru", 3.06, 1.62, 8.71], ["Ru", 6.45, 2.19, 1.59], ["Ru", 6.7, 6.85, 0.14], ["Ru", 2.93, 5.38, 3.56], ["Ru", 3.42, 4.0, 8.29], ["Ru", 5.78, 8.28, 10.21], ["Ru", 4.6, 7.56, 3.76], ["Ru", 5.72, 4.87, 7.62], ["Ru", 8.44, 1.09, 0.52], ["Ru", 11.05, 1.56, 0.93], ["Ru", 9.55, 10.43, 3.3], ["Ru", 11.9, 11.9, 3.07], ["Ru", 6.04, 0.96, 5.65], ["Ru", 7.12, 6.11, 5.68], ["Ru", 6.72, 3.49, 5.78], ["Ru", 3.49, 0.24, 11.38], ["Ru", 0.76, 10.95, 1.22], ["Ru", 3.28, 0.07, 3.77], ["Ru", 7.1, 9.43, 11.9]]}, "notes_on_the_results": {"doubts": ["Its elements have begun to part, on the scale of the whole cell, so the value may depend on the cell's size.", "A relaxation stopped early, with forces of up to 0.23 eV/Å and pressures of up to 0.1 GPa."]}, "run_times": ["melting and quenching, on the learned potential PET-MAD-XS, 3 runs (140 atoms): 1,025 to 1,113 s each on 4 vCPUs (Intel Xeon).", "relaxations with the learned potential PET-MAD, and not DFT, 3 runs (140 atoms): 54 to 84 s each on 4 vCPUs (AMD EPYC).", "PBEsol relaxation, in VASP, 10 runs (140 atoms): 1,647 to 4,014 s each on 32 vCPUs (AMD EPYC, Intel Xeon).", "r²SCAN single point with optical matrix elements, in VASP, 3 runs (140 atoms): 835 to 1,468 s each on 32 vCPUs (AMD EPYC).", "PBEsol single point with optical matrix elements, in VASP, 3 runs (140 atoms): 740 to 1,032 s each on 32 vCPUs (AMD EPYC, Intel Xeon).", "LDA single point with optical matrix elements, in VASP, 3 runs (140 atoms): 982 to 1,045 s each on 32 vCPUs (AMD EPYC, Intel Xeon)."]}